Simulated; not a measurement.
{"formula": "ScSbSe3", "space_group": "R3m", "property": "refractive index and optical absorption", "method": {"name": "r²SCAN+rVV10 by independent particles, moved to HSE06's gap, without excitons, local fields, phonons or spin–orbit coupling", "program": "dft", "known_error": "In our tests on 54 crystals with direct gaps over 1.2 eV, it missed the refractive index measured below the gap by 3% on average, while Abbe numbers were about a quarter too high, and absorption near the edge was often only half the measured."}, "notes": ["Local fields would lower the index and the absorption most for light polarised perpendicular to its layers. In our tests on four layered semiconductors, that index less the one within the layers was 0.2 to 0.6 too high, so a large birefringence may be half the real one, and a small one many times too small or of the wrong sign. If p, d or f levels of Sb form a band edge, spin–orbit coupling mixes them, which can brighten a weak or forbidden transition, though not one that parity forbids.", "The onsets share the error of HSE06's gap. In our tests on 150 semiconductors to which it gave 1 to 4 eV, HSE06 missed the measured gap by 0.3 eV on average, and was up to about 1 eV too narrow in ionic ones.", "Coordinates of k are in the reciprocal axes of the conventional cell.", "The remaining notes are on the crystal's structure and ground state.", "Without spin–orbit coupling, a narrow gap in r²SCAN+rVV10 of a compound of Sb, Te, Hg or Tl can be too wide as well as too narrow.", "With spin–orbit coupling a gap in r²SCAN+rVV10 is usually too narrow, so it needn't be nearer the real one than the gap without."], "caution": "Some of these results are doubtful; see the notes after them.", "values": {"refractive_index_at_long_wavelengths": 3.63, "electronic_permittivity": 13.1, "refractive_index_at_589_nm": 4.52, "refractive_index_at_589_nm_by_polarisation": {"across c": 4.63, "along c": 4.31}, "birefringence_at_long_wavelengths": 0.233, "birefringence_at_589_nm": 0.315, "abbe_number": null, "onset_of_direct_absorption_at_1_per_μm_eV": 1.26, "onset_above_band_gap_eV": 0.01, "onset_of_direct_absorption_at_10_per_μm_eV": 1.79, "direct_absorption_at_589_nm_per_μm": 15, "efficiency_of_an_ideal_solar_cell_0.5_μm_thick_by_direct_absorption_percent": 32.3}, "structure": {"cell": {"a": 3.935, "c": 28.501}, "sites": [["Sc", "3a", 0, 0, 0], ["Sb", "3a", 0, 0, 0.2031], ["Se", "3a", 0, 0, 0.38], ["Se", "3a", 0, 0, 0.6077], ["Se", "3a", 0, 0, 0.8157]], "relaxed_in": "r²SCAN+rVV10", "starting_structure": "a calculated one, made by putting other elements into a structure from the Materials Project or the Crystallography Open Database and relaxing it with the learned potential PET-OMat"}, "ground_state": {"method": "r²SCAN+rVV10", "program": "dft", "energy_above_hull_meV_per_atom": 41, "magnetic_order": "none"}, "notes_on_the_results": {"notes": ["Every transition is moved up by 0.14 eV, which makes the least direct gap 1.24 eV, as in HSE06. That is also its band gap.", "The transition across r²SCAN+rVV10's least direct gap, at the zone-boundary point k = (0, 0, 1.5), is weak: its Kane energy 2|p|²/m is 0.74 eV, as a mean over polarisations (0.00 across c and 2.2 along c). The first transition at that point whose mean Kane energy is 1 eV or more lies 0.45 eV higher.", "The polarisations' onsets lie close together: their spread, from where one reaches 1 per μm to where all do, is 0.03 eV.", "Up to 8 eV, the mean ε₂, smoothed, has a peak of 21 at 3.2 eV.", "Light of 589 nm lies above the direct gap, so the index there is the real part of a complex one, which we haven't tested and which can change fast with the wavelength. The mean index doesn't rise from 656 nm to 486, where it is 4.42 and 4.27, so it has no Abbe number.", "Sunlight (AM1.5G) offers 38.0 mA/cm² above the band gap of 1.24 eV, of which a film 500 nm thick on a mirror, with no reflection at its front, absorbs 37.1. With only the radiative loss of a perfect absorber with that gap, a film's efficiency would be 32.3%.", "Spin–orbit coupling, which is left out, narrows the least direct gap by 0.26 eV, and may move the onsets by as much.", "The remaining notes are on the crystal's structure and ground state.", "Another structure of this formula, one from Alexandria in space group P2_1/m, lies 14 meV per atom below the crystal."]}, "run_times": {"this_property": ["HSE06 single point with band energies (5 atoms, 121 k-points, bands at 4 k-points): 19 s on 16 vCPUs (AMD EPYC).", "r²SCAN+rVV10 single point with independent-particle optics, 2 runs (5 atoms, 144 k-points): 21 s (1 k-point for the optics, 14 empty bands) and 6.0 min (29 empty bands) on 4 vCPUs (AMD EPYC).", "Together these used 30 vCPU-minutes."]}}